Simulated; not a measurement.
{"formula": "TiSn4O10", "space_group": "P-1", "property": "dielectric response", "method": {"name": "r²SCAN perturbation theory, at 0 K", "program": "dft", "known_error": "In our tests against measurements, in r²SCAN, electronic permittivities under 5, in transition metals' compounds, were typically 10% off (4 crystals), and static ones under 20 were 4% off (85, mostly measured at room temperature)."}, "notes": ["The indices and the reflectance, at normal incidence, hold well below the gap and above the vibrations, and the polarisability is by Clausius and Mossotti's relation. A single permittivity is a mean over directions, and the single index and the reflectance follow from the mean electronic permittivity. The principal indices are listed lowest first, and the birefringence is their spread.", "Tensors have x along a and y in the plane of a and b, and a Born tensor is that of the atom at its site's listed position, with a row for each direction of the field. An element's sites are numbered in the structure's order.", "The listed frequencies are harmonic, at Γ and transverse, with each degenerate set given once. Stability away from Γ wasn't calculated.", "The values leave out spin–orbit coupling.", "The remaining notes are on the crystal's structure and ground state.", "The gap in r²SCAN is typically 20 to 30% too narrow, by our tests."], "structure": {"cell": {"a": 4.732, "b": 5.679, "c": 13.373, "alpha": 78.88, "beta": 89.95, "gamma": 89.94}, "sites": [["Ti", "2i", 0, 0.3982, 0.8014], ["Sn", "1a", 0, 0, 0], ["Sn", "1e", 0.5, 0.5, 0], ["Sn", "2i", 0, 0.7963, 0.6016], ["Sn", "2i", 0.4977, 0.3003, 0.6025], ["Sn", "2i", 0.4998, 0.1015, 0.1995], ["O", "2i", 0.1895, 0.3236, 0.9343], ["O", "2i", 0.1914, 0.5253, 0.3325], ["O", "2i", 0.1911, 0.7026, 0.7435], ["O", "2i", 0.1907, 0.9063, 0.142], ["O", "2i", 0.1909, 0.1184, 0.5399], ["O", "2i", 0.2937, 0.2161, 0.7413], ["O", "2i", 0.2939, 0.4177, 0.1385], ["O", "2i", 0.3067, 0.6175, 0.5387], ["O", "2i", 0.3121, 0.0229, 0.3395], ["O", "2i", 0.3115, 0.8219, 0.9409]], "relaxed_in": "r²SCAN", "starting_structure": "a calculated one from the Materials Project"}, "values": {"static_permittivity": 17.7, "electronic_permittivity": 4.54, "ionic_permittivity": 13.1, "refractive_index": 2.13, "principal_refractive_indices": [2.063, 2.114, 2.212], "birefringence": 0.148, "reflectance_below_the_gap": 0.13, "electronic_polarisability_Å3_per_formula_unit": 22.8, "static_permittivity_tensor": [[18.0, -1.2, -0.6], [-1.2, 18.5, 0.6], [-0.6, 0.6, 16.5]], "electronic_permittivity_tensor": [[4.36, -0.09, -0.06], [-0.09, 4.53, -0.25], [-0.06, -0.25, 4.72]], "born_charges_e": [{"site": "Ti", "mean": 5.74, "tensor": [[5.43, -0.53, -0.29], [-0.51, 5.8, -0.43], [-0.32, -0.45, 6.0]]}, {"site": "Sn1", "mean": 4.29, "tensor": [[3.82, -0.6, -0.39], [-0.59, 4.3, -0.7], [-0.38, -0.71, 4.74]]}, {"site": "Sn2", "mean": 4.51, "tensor": [[4.62, 0.46, 0.01], [0.14, 4.21, 0.19], [0.48, 0.24, 4.71]]}, {"site": "Sn3", "mean": 4.35, "tensor": [[3.96, -0.46, -0.36], [-0.47, 4.27, -0.48], [-0.33, -0.44, 4.83]]}, {"site": "Sn4", "mean": 4.49, "tensor": [[4.4, 0.39, 0.07], [0.25, 4.22, -0.04], [0.34, 0, 4.86]]}, {"site": "Sn5", "mean": 4.51, "tensor": [[4.59, 0.17, 0.45], [0.49, 4.93, -0.03], [-0.05, -0.12, 4.0]]}, {"site": "O1", "mean": -2.44, "tensor": [[-2.24, -0.51, -0.81], [-0.47, -2.0, 0.15], [-0.85, 0.12, -3.09]]}, {"site": "O2", "mean": -2.45, "tensor": [[-2.28, -0.52, -0.86], [-0.46, -1.96, 0.18], [-0.84, 0.15, -3.11]]}, {"site": "O3", "mean": -2.46, "tensor": [[-2.24, -0.94, -0.16], [-0.98, -2.9, 0.5], [-0.1, 0.5, -2.23]]}, {"site": "O4", "mean": -2.45, "tensor": [[-2.24, -0.94, -0.17], [-0.98, -2.91, 0.48], [-0.09, 0.52, -2.21]]}, {"site": "O5", "mean": -2.2, "tensor": [[-2.02, -0.55, -0.33], [-0.59, -2.17, 0.1], [-0.43, 0.11, -2.41]]}, {"site": "O6", "mean": -2.44, "tensor": [[-2.62, 1.08, 0.72], [1.08, -2.51, -0.27], [0.69, -0.22, -2.2]]}, {"site": "O7", "mean": -2.44, "tensor": [[-2.61, 1.05, 0.68], [1.05, -2.5, -0.25], [0.67, -0.24, -2.21]]}, {"site": "O8", "mean": -2.22, "tensor": [[-2.08, 0.56, 0.43], [0.54, -2.07, 0.16], [0.45, 0.08, -2.51]]}, {"site": "O9", "mean": -2.21, "tensor": [[-2.14, 0.64, 0.4], [0.65, -2.26, 0.08], [0.4, 0.1, -2.21]]}, {"site": "O10", "mean": -2.19, "tensor": [[-2.14, 0.64, 0.41], [0.62, -2.21, 0.11], [0.4, 0.11, -2.23]]}], "infrared_active_frequencies_cm-1": [86, 100, 122, 135, 148, 157, 171, 174, 184, 200, 233, 236, 244, 250, 252, 260, 267, 275, 293, 295, 301, 320, 339, 371, 373, 406, 449, 472, 481, 491, 510, 518, 536, 542, 558, 568, 571, 607, 633, 636, 654, 666, 707, 715, 755], "permittivity_that_each_adds": [0.02, 0.01, 0.27, 0.18, 0.41, 0.12, 0.77, 0.04, 0.02, 0.04, 0.59, 0.67, 2.1, 0.35, 1.03, 1.03, 0.03, 0.08, 0.0, 0.17, 0.3, 0.09, 0.23, 0.08, 0.01, 2.72, 0.1, 0.04, 0.08, 0.05, 0.01, 0.08, 0.05, 0.35, 0.27, 0.1, 0.5, 0.03, 0.04, 0.01, 0.03, 0.0, 0.02, 0.01, 0.0], "other_optical_frequencies_cm-1": [89, 103, 124, 127, 135, 161, 171, 174, 188, 233, 240, 252, 257, 266, 281, 287, 294, 302, 326, 355, 360, 391, 409, 428, 466, 474, 484, 493, 512, 517, 532, 549, 566, 601, 625, 635, 659, 690, 709, 721, 755, 770], "highest_polar_longitudinal_frequency_cm-1": 770}, "ground_state": {"method": "r²SCAN", "program": "dft", "energy_above_hull_meV_per_atom": 21, "magnetic_order": "none"}, "notes_on_the_results": {"notes": ["Of the 13.1 that the ions add to the mean permittivity, 2.72 comes from the vibration at 406 cm⁻¹ (kinetic energy 71% O, 17% Ti and 12% Sn) and 2.10 from that at 244 cm⁻¹ (71% O and 27% Sn). The lowest vibration that adds 0.1 or more is at 122 cm⁻¹ (78% Sn and 13% Ti), and adds 0.27. The polar vibrations' mean frequency, weighted by what each adds and taken over inverse squares, is 250 cm⁻¹.", "The lowest optical vibration's kinetic energy is 83% Sn and 16% O, and the highest one's 100% O.", "The structure's symmetry forbids piezoelectricity."]}, "run_times": {"this_property": ["r²SCAN DFPT Γ-point phonons, permittivity and Born charges with their ground state (30 atoms, 50 k-points, further k-points of its own for the field's response): 8 s on one H100 GPU."]}}